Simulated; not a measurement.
{"formula": "La5Pt2In4", "space_group": "Pbam", "property": "electric field gradients and quadrupole couplings", "method": {"name": "r²SCAN", "program": "dft", "known_error": "These runs use the DFT code's usual PAW data, as the ground state did."}, "notes": ["The gradients are for atoms at rest. Vzz is the tensor's principal value of largest size. A coupling is the size of eQVzz/h, for the isotope's tabulated quadrupole moment Q (Stone, IAEA, INDC(NDS)-0833, 2021). A site's number counts its element's sites in the structure's order.", "Spin–orbit coupling is left out, which can move the gradients at and beside Pt and In. In our tests it moved some heavy elements' by next to nothing, and Bi's in Bi₂Se₃ by over half.", "We haven't compared a gradient at Pt with measurement, so the known error doesn't cover it.", "The gradients are those of the magnetic state, whose order, uneven filling of the orbitals or slight distortion can give a site a gradient or an asymmetry that the structure's symmetry forbids. Where it makes a site's atoms differ, the largest is given. An NQR line leaves out the hyperfine field of that order, which would split it."], "caution": "Some of these results are doubtful; see the notes after them.", "values": {"sites": {"La1": {"Vzz_1e21_V_per_m2": 14.0, "asymmetry": 0.13, "isotope": "139La", "quadrupole_coupling_size_MHz": 69.7, "highest_NQR_line_MHz": 14.9}, "La2": {"Vzz_1e21_V_per_m2": -4.99, "asymmetry": 0.75, "isotope": "139La", "quadrupole_coupling_size_MHz": 24.8, "highest_NQR_line_MHz": 5.01}, "La3": {"Vzz_1e21_V_per_m2": 6.74, "asymmetry": 0.06, "isotope": "139La", "quadrupole_coupling_size_MHz": 33.6, "highest_NQR_line_MHz": 7.19}, "Pt": {"Vzz_1e21_V_per_m2": 35.8, "asymmetry": 0.79, "Vzz_axis": "along c"}, "In1": {"Vzz_1e21_V_per_m2": -7.6, "asymmetry": 0.4, "isotope": "115In", "quadrupole_coupling_size_MHz": 142, "highest_NQR_line_MHz": 23.3}, "In2": {"Vzz_1e21_V_per_m2": -6.93, "asymmetry": 0.89, "isotope": "115In", "quadrupole_coupling_size_MHz": 129, "highest_NQR_line_MHz": 20.1}}}, "structure": {"cell": {"a": 8.397, "b": 18.866, "c": 3.881}, "sites": [["La", "2a", 0, 0, 0], ["La", "4g", 0.1193, 0.4155, 0], ["La", "4g", 0.2443, 0.2245, 0], ["Pt", "4h", 0.013, 0.3042, 0.5], ["In", "4h", 0.0603, 0.8512, 0.5], ["In", "4h", 0.2117, 0.572, 0.5]], "relaxed_in": "r²SCAN", "starting_structure": "a guess, made by putting other elements into another crystal's structure, and relaxing or resizing it with learned potentials"}, "ground_state": {"method": "r²SCAN", "program": "dft", "energy_above_hull_meV_per_atom": 0, "magnetic_order": "ferromagnetic", "kind_of_order_is_decided_in_this_method": false}, "notes_on_the_results": {"notes": ["By Löwdin's projections in the DFT code, Pt's d orbitals hold 8.96 electrons, and dxy + dx²−y² − (dxz + dyz)/2 − dz² is +0.01, with z along the axis of Vzz. These counts move charge from anions to cations, so they compare only between sites with like neighbours, and to about 0.03 electron. A positive imbalance makes Vzz more positive, but uneven p orbitals, which aren't counted, often outweigh it.", "The gradient at Pt is what is left of large parts that cancel.", "At La1, La2, La3, In1 and In2, a coarser mesh of k-points may change the gradient by up to a quarter, or by 0.04 × 10²¹ V/m² where it is small.", "Where the asymmetry is near 1, Vzz's sign and axis say little.", "The remaining notes are on the crystal's structure and ground state.", "The magnetic order is undecided, since a rougher run with opposed spins, which are slight within the atomic spheres, ended near or below parallel spins and wasn't followed up. DFT often gives a metal weak moments that the real one lacks, so this one's may not be real."]}, "run_times": {"this_property": ["r²SCAN single point with electric field gradients (22 atoms, 336 k-points, spin-polarised): 2.5 min on 16 vCPUs (Intel Xeon).", "r²SCAN single point with electric field gradients on a coarser k-mesh as a check (22 atoms, 144 k-points, spin-polarised): 1.8 min on 16 vCPUs (Intel Xeon).", "r²SCAN single point (22 atoms, 144 k-points, spin-polarised): 1.7 min on 16 vCPUs (AMD EPYC).", "Together these used 95 vCPU-minutes."]}}